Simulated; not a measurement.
{"formula": "MnF2", "space_group": "P4_2/mnm", "property": "the band gap in LAK, TASK, mTASK or HLE17, semilocal stand-ins for a hybrid", "method": {"name": "a meta-GGA made for gaps, starting from the crystal as relaxed in r²SCAN+U (U = 1.7 eV on Mn)", "program": "VASP 6.6.1", "settings": {"functional": "LAK"}, "run_in": "LAK", "in_general": "Each meta-GGA is self-consistent on the ground state's structure and magnetic order, without spin–orbit coupling. In our tests against measured gaps, mean errors for s–p semiconductors and wide-gap insulators were: TASK +0.1 and −0.5 eV, mTASK +0.4 and +0.5, LAK −0.2 and −2.4, HLE17 −0.3 and −1.7, and r²SCAN −0.6 and −2.5. All were low for oxides with empty d shells, and TASK averaged −0.7 in oxides and fluorides. VASP gives the levels, and our own scripts find the band edges. Any check in GPAW calls Libxc through a wrapper of our own for LAK and HLE17, and makes some of its PAW files afresh."}, "values": {"band_gap_in_LAK_in_eV": 2.92, "excess_of_the_least_direct_gap_over_the_band_gap_in_LAK_in_eV": 0.04}, "structure": {"cell": {"a": 4.887, "c": 3.319}, "sites": [["Mn", "2a", 0, 0, 0], ["F", "4f", 0.3051, 0.3051, 0]], "relaxed_in": "r²SCAN+U (U = 1.7 eV on Mn)", "starting_structure": "a measured one from the Crystallography Open Database"}, "notes_on_the_results": {"notes": ["Band gap in LAK, by VASP, on the structure and in the magnetic order that r²SCAN+U gave: 2.92 eV, indirect, from X to Γ. The least direct gap is 2.96 eV, at Γ.", "Band gap in r²SCAN+U itself, by our DFT code in the ground state: 3.65 eV, indirect, from X to Γ.", "Moments within atomic spheres in LAK: Mn 4.25 μB (r²SCAN+U has 4.26)."]}, "run_times": {"this_calculation": ["VASP, LAK ground state and band-edge search, including its r²SCAN start (6 atoms, 175 k-points, spin-polarised): 3.1 min on 16 vCPUs (AMD EPYC)."]}}